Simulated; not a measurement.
{"formula": "CaFeInO4", "space_group": "Cmcm", "property": "electric field gradients and quadrupole couplings", "method": {"name": "r²SCAN+U (U = 2.5 eV on Fe)", "program": "dft", "known_error": "In our tests on 74 crystals, none a known magnet or with a U, 83 quadrupole couplings lay typically 10% from the measured ones, but small ones can be far off, and in four salts with nearly degenerate d orbitals Fe's Mössbauer splittings were mostly 1.6 to 3 times too large."}, "notes": ["The gradients are for atoms at rest. Vzz is the tensor's principal value of largest size. A coupling is the size of eQVzz/h, for the isotope's tabulated quadrupole moment Q (Stone, IAEA, INDC(NDS)-0833, 2021). A site's number counts its element's sites in the structure's order.", "Spin–orbit coupling is left out, which can move the gradients at and beside In. In our tests it moved some heavy elements' by next to nothing, and Bi's in Bi₂Se₃ by over half.", "The gradients are those of the magnetic state, whose order, uneven filling of the orbitals or slight distortion can give a site a gradient or an asymmetry that the structure's symmetry forbids. Where it makes a site's atoms differ, the largest is given. An NQR line leaves out the hyperfine field of that order, which would split it.", "The remaining notes are on the crystal's structure and ground state.", "In our tests on oxides, the gap in r²SCAN with a U missed measured ones by 0.5 eV on average, and was about as often too wide as too narrow.", "r²SCAN+U can choose the wrong magnetic order, or give one to a crystal that really has none."], "caution": "Some of these results are doubtful; see the notes after them.", "structure": {"cell": {"a": 6.122, "b": 9.593, "c": 6.683}, "sites": [["Ca", "4a", 0, 0, 0], ["Fe", "4c", 0, 0.3526, 0.25], ["In", "4c", 0, 0.6561, 0.25], ["O", "8f", 0, 0.2432, 0.0185], ["O", "8g", 0.2291, 0.4898, 0.25]], "relaxed_in": "r²SCAN+U (U = 2.5 eV on Fe)", "starting_structure": "a calculated one from the Alexandria database"}, "values": {"sites": {"Ca": {"Vzz_1e21_V_per_m2": 0.94, "asymmetry": 0.26, "isotope": "43Ca", "quadrupole_coupling_size_MHz": 0.931, "highest_NQR_line_MHz": 0.198}, "Fe": {"Vzz_1e21_V_per_m2": 4.75, "asymmetry": 0.48}, "In": {"Vzz_1e21_V_per_m2": 13.0, "asymmetry": 0.61, "Vzz_axis": "along a", "isotope": "115In", "quadrupole_coupling_size_MHz": 243, "highest_NQR_line_MHz": 39.3}, "O1": {"Vzz_1e21_V_per_m2": 7.69, "asymmetry": 0.53, "isotope": "17O", "quadrupole_coupling_size_MHz": 4.76, "highest_NQR_line_MHz": 1.36}, "O2": {"Vzz_1e21_V_per_m2": -4.69, "asymmetry": 0.81, "isotope": "17O", "quadrupole_coupling_size_MHz": 2.9, "highest_NQR_line_MHz": 0.793}}}, "ground_state": {"method": "r²SCAN+U", "program": "dft", "energy_above_hull_meV_per_atom": 128, "magnetic_order": "antiferromagnetic"}, "notes_on_the_results": {"notes": ["By Löwdin's projections, In's p orbital along the axis of Vzz holds 0.38 electrons, and the two across it 0.42 each on average. These counts move charge from anions to cations, so they compare only between sites with like neighbours, and to about 0.03 electron. In our tests an imbalance of under 0.2 electron followed the gradient poorly.", "Where the asymmetry is near 1, Vzz's sign and axis say little."]}, "run_times": {"this_property": ["r²SCAN+U single point with electric field gradients (28 atoms, 96 k-points, spin-polarised): 31 s on 16 vCPUs (AMD EPYC).", "r²SCAN+U single point (28 atoms, 96 k-points, spin-polarised): 34 s on 16 vCPUs (AMD EPYC).", "Together these used 17 vCPU-minutes."]}}